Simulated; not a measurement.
{"formula": "PbUO2(SeO3)2", "space_group": "Pmc2_1", "property": "point defect", "of": {"defect": "interstitial U"}, "method": {"name": "r²SCAN supercell at one k-point, searched from several starting structures in PBEsol, corrected for its size, and set against HSE06's band edges", "program": "VASP 6.6.1, with our DFT code for the band edges and the permittivity, and pydefect 0.10.1 for the correction"}, "notes": ["Charges from +6 to 0 were calculated, in a supercell of 96 atoms whose images lie 11.8 Å apart. There, at one mean-value k-point, away from Γ, VASP relaxed 25 defect structures with PBEsol, and then, with r²SCAN, the best at each charge that the defect held. A relaxation stops, often at its first step in the second functional, once it is predicted to gain under 4 meV more in the first or 8 meV in the second, and that gain is counted. One that runs out of steps may have up to 50 meV left. The size correction (after Kumagai and Oba) uses a static permittivity of 8.1 to 18.6 by axis.", "The band edges are HSE06's, by our DFT code, 3.5 eV apart. Aligned by the mean electrostatic potential, HSE06's valence-band top lies 0.44 eV below r²SCAN's, and its conduction-band bottom 0.94 eV above r²SCAN's, whose gap is 2.16 eV with the supercell's settings. These values leave out spin–orbit coupling, which narrows the ground state's gap by 0.19 eV. Unless it is said below, a deep level stays put while those edges move, so its depth changes by that edge's shift.", "Each charge's spin was chosen at a k-point that splits degenerate levels, and in PBEsol unless another came close there, so a higher one may be the true one. Only its likeliest places were calculated, so a lower one may have been missed. Only the nearest neighbours are listed, so longer bonds may be left out.", "The remaining notes are on the crystal's structure and ground state.", "Where empty 5f levels set the gap, that in r²SCAN can be far narrower than a hybrid functional's, and we haven't tested it against measurement.", "With spin–orbit coupling a gap in r²SCAN is usually too narrow, so it needn't be nearer the real one than the gap without."], "caution": "Some of these results are doubtful; see the notes after them.", "structure": {"cell": {"a": 11.955, "b": 5.922, "c": 11.464}, "sites": [["Pb", "2a", 0, 0.0082, 0], ["Pb", "2b", 0.5, 0.4377, 0.2003], ["U", "4c", 0.2481, 0.5039, 0.4454], ["Se", "2a", 0, 0.3531, 0.2516], ["Se", "2b", 0.5, 0.1043, 0.9326], ["Se", "4c", 0.2677, 0.1391, 0.669], ["O", "2a", 0, 0.0893, 0.1995], ["O", "2b", 0.5, 0.1993, 0.7948], ["O", "4c", 0.1073, 0.3318, 0.3503], ["O", "4c", 0.1529, 0.3249, 0.0313], ["O", "4c", 0.1652, 0.1975, 0.5692], ["O", "4c", 0.2197, 0.2508, 0.7951], ["O", "4c", 0.3463, 0.3406, 0.3589], ["O", "4c", 0.3518, 0.3509, 0.6135], ["O", "4c", 0.3902, 0.245, 0.9969]], "relaxed_in": "r²SCAN", "starting_structure": "a measured one from the Crystallography Open Database"}, "values": {"stable_charges": null, "transition_levels": null, "formation_energy_with_fermi_level_at_valence_band_top_eV": null, "formation_energy_with_fermi_level_in_mid_gap_eV": null}, "ground_state": {"method": "r²SCAN", "program": "our DFT code", "energy_above_hull_meV_per_atom": 0, "magnetic_order": "none"}, "notes_on_the_results": {"notes": ["The defect's levels aren't settled, since at a charge of +2 and +1 a run didn't finish or didn't settle.", "The study goes on without counting those runs of the defect, so none of the numbers below is settled. As the Fermi level rises through the gap, the defect's charge goes from +6 to +5, then +3, then +1, then 0. (+6/+5) lies 0.49 eV above the valence-band top and 3.06 eV below the conduction-band bottom. (+5/+3) lies 1.45 eV above the valence-band top and 2.10 eV below the conduction-band bottom. It takes more than one electron at once (negative U), and there the charge +4 lies 0.11 eV higher. (+3/+1) lies 2.02 eV above the valence-band top and 1.53 eV below the conduction-band bottom. It takes more than one electron at once (negative U), and there the charge +2 lies 0.20 eV higher. (+1/0) isn't settled: at a charge of 0, a further electron may well be held like the one before it, but this method can't show by how much. It isn't known whether the defect can turn negative.", "At a charge of +3, with three unpaired electrons and 91% of the atoms' spin on three U, it has 7 O at 2.11 to 2.46 Å, and 5 O atoms have moved 0.6 to 0.8 Å off their sites. At a charge of +5, with one unpaired electron and 87% of the atoms' spin on one U, it has 4 O at 1.92 to 2.34 Å, and 2 O atoms have moved 1.3 to 1.4 Å off their sites. At a charge of +6, it has 2 O at 1.85 Å, and one O atom has moved 1.1 Å towards it. At a charge of +1, with three unpaired electrons and 91% of the atoms' spin on two U, it has 4 O at 2.03 to 2.45 Å, and one Se atom has moved 1.2 Å away from it.", "Formation energy, not settled: 4.15 eV with the Fermi level in mid-gap (−4.56 eV at the valence-band top and 6.22 eV or less at the conduction-band bottom), under the conditions of growth that favour the defect most, with a chemical potential, counted from the element at 0 K, of −9.10 eV for U, in equilibrium with elemental Se, solid U₃O₈ and solid PbUO₄ from the Materials Project. Under the conditions that favour it least, it costs 1.04 eV more. Where the energy is below zero, the defect would form until it had moved the Fermi level.", "At a charge of +1 the defect can capture a hole from the valence-band top, which frees 1.81 eV. Its luminescence isn't settled, since its levels aren't, so these numbers are only for information. The atoms then move, by 6.2 amu^½ Å in mass-weighted distance, and give 0.64 eV to phonons, so the emission peaks at 1.17 eV. Of that relaxation, 0.31 eV is the correction for the cell's size, mostly for the ions' polarisation beyond it. The motion and its forces are only those within the cell. By the forces that set off that motion, the phonons' mean energy is 58 meV, and so the Huang–Rhys factor is 11. That makes the band 0.45 eV wide at half its height in the cold, and 0.50 eV at 300 K. The two states' parabolas cross 0.54 eV up, which is the classical barrier to capture without light. Any error in HSE06's gap passes into these energies. This capture is at the level (+2/+1), 1.81 eV above the valence-band top and 1.74 eV below the conduction-band bottom. That isn't among the levels above, since the state at a charge of +2 misses being stable by 0.20 eV where it comes nearest. In that state, with two unpaired electrons and 82% of the atoms' spin on two U, it has 4 O at 1.97 to 2.39 Å, and one Se atom has moved 1.0 Å away from it.", "At a charge of +4, +2 and +1 at least one starting structure didn't settle, or rearranged the whole cell, and is left out. Where U has a partly filled d or f shell, its levels are less sure, since r²SCAN misplaces such a shell. Much of the conduction-band bottom lies on U, whose 5f levels r²SCAN misplaces, so the defect's levels are less sure than usual. At a charge of +6 the correction for the cell's size is 4.7 eV. It takes the charge as a point, and hasn't been tested here at so high a charge, so what rests on that state is less sure than usual.", "These further numbers aren't settled. By r²SCAN's own states, at +6, +5, +4, +3, +2, +1 and 0, (+1/0) lies 0.75 eV inside the conduction band.", "The remaining notes are on the crystal's structure and ground state.", "The ground state's band edges weren't searched for again with spin–orbit coupling, so its gap with that may be too wide."], "on_the_method": {"known_error": "This sort of defect wasn't checked systematically, but donors' levels deeper than 0.1 eV were 0.4 eV from measured ones on average, and anion vacancies' 0.6 eV; formation energies were 0.5 eV off for Schottky and Frenkel pairs, nearly all in halides, and a like calculation of neutral oxygen vacancies was 0.8 eV off."}}, "run_times": {"this_property": ["Our DFT code, r²SCAN single point (48 atoms, 12 k-points): 48 s on 4 vCPUs (AMD EPYC).", "Our DFT code, HSE06 single point (48 atoms, 8 k-points): 4.3 min on 32 vCPUs (AMD EPYC).", "Our DFT code, r²SCAN single point with band energies (48 atoms, 45 k-points, bands at 4 k-points): 28 s on 16 vCPUs (AMD EPYC).", "Our DFT code, r²SCAN DFPT Γ-point phonons, permittivity and Born charges with their ground state (48 atoms, 24 k-points, 96-point k-mesh for the field's response in a reduced basis): 5.6 h on 16 vCPUs (AMD EPYC).", "pydefect, finite-size charge corrections, 29 runs: 2 to 3 s each on 4 vCPUs, summing to 73 s.", "Its runs, timed or not, include those on the perfect crystal, and any on an element, but not those behind its hull of competing phases."]}}